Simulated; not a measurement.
{"formula": "SrW0.1Mo0.9O4", "space_group": "I4_1/a", "property": "random alloy", "of": {"alloy": "SrW1-xMoxO4", "x": 0.9}, "method": {"name": "r²SCAN on a special quasirandom cell of 120 atoms, at 0 K and without the entropy of mixing; the gap is HSE06's without spin–orbit coupling, self-consistent on one k-point, plus what a dense mesh adds in the end members, and with degenerate band edges averaged", "program": "The DFT code, and icet 4.0 for the arrangement"}, "notes": ["A point with no name holds a band edge of an end member, and in the alloy may lie on a valley's slope.", "In our tests two codes' mixing energies differed by up to 1.3 meV per atom, which here would be 0.09 eV in the interaction parameter.", "The cell holds only 2 W atoms, so it is a rough stand-in for a random alloy, above all for the bowing.", "The distances are means over each shared site's 4 nearest atoms.", "The formation energy is relative to fcc Sr (ferromagnetic in r²SCAN, unlike the real metal; the moments lower that metal by about 8 meV per Sr atom), bcc Mo, bcc W and O₂ molecules.", "Coordinates of k are in the reciprocal axes of the conventional cell."], "structure": {"origin_choice": 2, "cell": {"a": 5.414, "c": 11.977}, "sites": [["Sr", "4a", 0, 0.25, 0.125], [{"W": 0.1, "Mo": 0.9}, "4b", 0, 0.25, 0.625], ["O", "16f", 0.1383, 0.0139, 0.7067]], "relaxed_in": "r²SCAN", "starting_structure": "one between the relaxed SrWO4 and SrMoO4, both begun in the structure of SrWO4, which is a calculated one from the Materials Project"}, "values": {"band_gap_eV": 5.27, "band_gap_with_spin_orbit_eV": 5.26, "gap_type": "direct", "valence_top_at": "Γ", "conduction_bottom_at": "Γ", "gaps_to_the_conduction_edge_at_other_points_eV": {"near k = (0.36, 0.54, 0)": 5.56}, "bowing_at_this_x_eV": 0.64, "end_members_gaps_in_this_structure_eV": {"SrWO4": 6.07, "SrMoO4": 5.25}, "mixing_energy_meV_per_atom": 0.0, "interaction_parameter_eV_per_shared_site": 0.002, "formation_energy_eV_per_atom": -2.783, "density_g_per_cm3": 4.85, "volume_Å3_per_atom": 14.63, "volume_above_vegards_law_percent": 0.0, "mean_nearest_neighbour_distances_Å": {"W–O": 1.79, "Mo–O": 1.77}}, "ground_state": {"method": "r²SCAN", "program": "dft", "energy_above_hull_meV_per_atom": 0}, "notes_on_the_results": {"notes": ["The structure is the supercell's average, in SrWO4's symmetry, and the atoms lie up to 0.01 Å from its sites. A learned potential took the relaxation's first steps, and DFT finished it."], "on_the_method": {"known_error": "In our tests on 35 oxides of early transition metals to which it gave over 4 eV, HSE06's gap was always wider than the measured one, mostly an edge of absorption, by 1.0 eV on average."}}, "run_times": {"this_property": ["r²SCAN single point, 7 runs (12 atoms): from 3 s (32 k-points) to 13 s (200 k-points) on 4 vCPUs (AMD EPYC), summing to 57 s.", "r²SCAN relaxation, 2 runs (12 atoms, 75 k-points, 5 steps): 6 to 11 s each on 4 vCPUs (AMD EPYC).", "r²SCAN relaxation (120 atoms, 2×2×2 k-mesh, 4 steps): 1.7 min on 16 vCPUs (AMD EPYC).", "r²SCAN single point with band energies, 6 runs (12 atoms): from 6 s (75 k-points, bands at 3 k-points) to 12 s (75 k-points, bands at 49 k-points) on 4 vCPUs (AMD EPYC), summing to 49 s.", "r²SCAN single point with band energies (120 atoms, 1 k-point, bands at 5 k-points): 46 s on 16 vCPUs (AMD EPYC).", "r²SCAN+SOC single point with band energies, 3 runs (12 atoms): from 7 s (32 k-points, bands at 6 k-points) to 13 s (10 k-points, bands at 2 k-points) on 4 vCPUs (AMD EPYC), summing to 32 s.", "r²SCAN+SOC single point with band energies (120 atoms, 1 k-point, bands at 1 k-point): 87 s on 16 vCPUs (AMD EPYC).", "The learned potential PET-MAD, first guess at the structure, which DFT may not use (12 atoms): 11 s on 4 vCPUs (Intel Xeon).", "The learned potential PET-MAD, relaxations of the shaken end members, with the choice of their supercell (120 atoms): 36 s on 4 vCPUs (Intel Xeon).", "HSE06 single point with band energies, 4 runs (12 atoms, bands at 2 k-points): from 13 s (32 k-points) to 23 s (10 k-points) on 16 vCPUs (AMD EPYC), summing to 69 s.", "icet and the learned potential PET-MAD, search for a special quasirandom structure, and its relaxation to start DFT from (120 atoms): 31 s on 4 vCPUs (Intel Xeon).", "HSE06 single point with unfolded bands (120 atoms, 1 k-point, bands at 2 k-points): 18 min on 16 vCPUs (AMD EPYC).", "Together these used 6.4 vCPU-hours.", "Of these, the runs added for a random alloy's supercell (methods run: r²SCAN, a learned potential, HSE06, r²SCAN+SOC) used 6.4 vCPU-hours.", "A calculation may also rest on runs that weren't added for it.", "Its runs, timed or not, include those on its pure end members."]}}